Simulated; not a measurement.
{"formula": "BaIrZnIn", "space_group": "R3m", "property": "relaxed structure and formation energy", "method": {"name": "r²SCAN", "program": "dft", "known_error": "On alloys and other crystals with few anions or none in our tests, it missed measured formation enthalpies by 0.05 eV per atom and volumes by 1.5% on average. Its competing phases and elements may have used any of our builds. Put on one zero, their energies agreed within 0.13 meV per atom in nine of ten, but about one magnetic run in fifty ended in another state."}, "notes": ["A learned potential took the relaxation's first steps, and DFT finished it. No distortion of lower symmetry was looked for, except any that an order of spins or orbitals brings, so the crystal may be unstable against one.", "The values with spin–orbit coupling rest on a further run, with no atom moved. All the others leave it out.", "The hull is built from a list of measured and predicted phases of these elements, in the same method. Most of those were relaxed by a learned potential and then loosely by DFT, which in a few left the potential's cell as it was.", "In our tests the cohesive energies of 22 transition metals missed by 0.4 eV per atom on average, and a compound carries its elements' errors in proportion.", "The states at the Fermi level are averaged over about 0.1 eV.", "The formation energy is relative to bcc Ba, fcc Ir, hcp Zn and tetragonal In.", "Our list of phases has no other structure of this formula, so none was compared."], "structure": {"cell": {"a": 4.45, "c": 18.297}, "sites": [["Ba", "3a", 0, 0, 0], ["Ir", "3a", 0, 0, 0.2002], ["Zn", "3a", 0, 0, 0.5403], ["In", "3a", 0, 0, 0.8085]], "relaxed_in": "r²SCAN", "before_relaxation": {"source": "a calculated one from the Alexandria database", "space_group": "R3m", "cell": {"a": 4.499, "c": 18.301}, "sites": [["Ba", "3a", 0, 0, 0], ["Ir", "3a", 0, 0, 0.1993], ["Zn", "3a", 0, 0, 0.5422], ["In", "3a", 0, 0, 0.8068]]}}, "values": {"formation_energy_eV_per_atom": -0.359, "energy_above_hull_meV_per_atom": 112, "cohesive_energy_eV_per_atom": 3.62, "band_gap_eV": 0.0, "states_at_fermi_level_per_eV_per_atom": 0.69, "unenhanced_sommerfeld_coefficient_mJ_per_K2_per_mol_of_atoms": 1.63, "density_g_per_cm3": 8.09, "volume_Å3_per_atom": 26.15, "magnetic_order": "none", "formation_energy_with_spin_orbit_eV_per_atom": -0.35, "band_gap_with_spin_orbit_eV": 0.0, "states_at_fermi_level_with_spin_orbit_per_eV_per_atom": 0.7, "dimensions_of_bonding": 3, "is_polar": true, "nearest_neighbours_Å": {"Ir–Zn": 2.57, "Ir–In": 2.78, "Ba–Zn": 3.46}, "neighbours": {"Ba": "3 Zn at 3.46 Å, 4 In (1 at 3.50 and 3 at 3.65 Å) and 4 Ir (3 at 3.54 and 1 at 3.66 Å)", "Ir": "3 Zn at 2.57 Å, 3 In at 2.78 Å and 4 Ba (3 at 3.54 and 1 at 3.66 Å)", "Zn": "3 Ir at 2.57 Å, 3 In at 2.83 Å and 3 Ba at 3.46 Å", "In": "3 Ir at 2.78 Å, 3 Zn at 2.83 Å and 4 Ba (1 at 3.50 and 3 at 3.65 Å)"}, "lowest_mixture_of_other_formulas": [{"formula": "BaIn2", "space_group": "Imma", "share_of_atoms": 0.375, "formation_energy_eV_per_atom": -0.655, "structure_is_from": "the Materials Project"}, {"formula": "BaIrZn3", "space_group": "Imma", "share_of_atoms": 0.238, "formation_energy_eV_per_atom": -0.393, "structure_is_from": "OQMD"}, {"formula": "BaIr2", "space_group": "P4_332", "share_of_atoms": 0.232, "formation_energy_eV_per_atom": -0.362, "structure_is_by_analogy": true}, {"formula": "Ir4Zn9", "space_group": "I4/mmm", "share_of_atoms": 0.155, "formation_energy_eV_per_atom": -0.305, "structure_is_from": "our own calculations"}], "energy_above_that_mixture_meV_per_atom": 112}, "notes_on_the_results": {"notes": ["No lower state came from starting with parallel or opposed spins."]}, "run_times": {"relaxation_and_ground_state": ["The learned potential PET-MAD, first guess at the structure, which DFT may not use (4 atoms): 20 s on 4 vCPUs (Intel Xeon).", "r²SCAN single point, 9 runs: from 8 s (4 atoms, 320 k-points, light settings) to 20 s (8 atoms, 160 k-points, spin-polarised, light settings) on 4 vCPUs (Intel Xeon), summing to 2.0 min.", "r²SCAN single point (8 atoms, 196 k-points, spin-polarised, light settings): 5 s on 16 vCPUs (AMD EPYC).", "r²SCAN relaxation (4 atoms, 500 k-points, 6 steps): 28 s on 4 vCPUs (Intel Xeon).", "r²SCAN relaxation (4 atoms, 2,646 k-points, 6 steps): 12 s on 16 vCPUs (AMD EPYC).", "r²SCAN single point with band energies (4 atoms, 500 k-points, bands at 278 k-points): 16 s on 4 vCPUs (Intel Xeon).", "r²SCAN single point with density of states (4 atoms, 1,600 k-points): 38 s on 4 vCPUs (Intel Xeon).", "r²SCAN+SOC single point with density of states (4 atoms, 1,600 k-points): 11 s on 16 vCPUs (AMD EPYC).", "Together these used 22 vCPU-minutes."]}}